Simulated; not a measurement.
{"formula": "Sr2Cu4Zn5", "space_group": "C2/m", "property": "orbital make-up of the electronic states", "method": {"name": "r²SCAN, with Löwdin's projections of the states", "program": "our DFT code", "known_error": "In our tests on 61 crystals, our DFT code and VASP agreed within 0.05 eV on a centre and 1 point on a share nine times in ten, but another choice of orbitals often changes a share by 10 to 60% of itself, and typically moves a centre by 0.1 eV, or by 0.3 for an early metal's d and 0.7 for a metal's p."}, "notes": ["Our DFT code projects the states on free atoms' orbitals, made orthogonal by Löwdin's method, and our own script averages over energy, so counts and shares are approximate.", "A shell's centre is the mean energy of the middle 80% of its filled states, over all its element's atoms, and its marks are the means around their 10% and 90% points. Its count includes its share of the bonds, so a formally empty shell has one too.", "In our tests against measurement (in arXiv:1505.05245 and arXiv:2007.11150), r²SCAN put the d states of Zn and Cd 1.6 to 3.2 eV too high.", "Energies are from the Fermi level, and states are counted down to −12 eV, or −17 for Zn 3d. A shell may have gaps between its marks, so its centre is a mean and needn't be a level. Weight in a distant band can pull a mark far out, and the centre too.", "Densities of states are of both spins, and are converged to about 5%, except beside narrow peaks and in dips. Those at the Fermi level are averaged over about 0.1 eV, so beside a steep edge they take in its tail.", "The empty d shell of Sr is projected on for the shares, and not for the counts.", "The d shell of Sr is wide enough to take in part of the neighbours' states, so its weight at the Fermi level can be too high."], "caution": "Some of these results are doubtful; see the notes after them.", "structure": {"cell": {"a": 12.544, "b": 5.291, "c": 7.932, "beta": 127.4}, "sites": [["Sr", "4i", 0.276, 0, 0.7102], ["Cu", "4i", 0.228, 0, 0.0614], ["Cu", "4i", 0.3869, 0, 0.4397], ["Zn", "2a", 0, 0, 0], ["Zn", "8j", 0.0464, 0.2515, 0.7624]], "relaxed_in": "r²SCAN", "starting_structure": "a calculated one from the Alexandria database"}, "values": {"filled_shells": {"Cu 3d": {"electrons_per_atom": 9.8, "centre_eV": -3.23, "lower_mark_eV": -4.1, "upper_mark_eV": -2.5}, "Zn 3d": {"electrons_per_atom": 10.0, "centre_eV": -7.53, "lower_mark_eV": -8.0, "upper_mark_eV": -7.2}}, "states_at_the_fermi_level_per_eV_per_atom": 0.4, "mean_states_per_eV_per_atom_in_ranges_from_the_fermi_level": {"−1.5 to 0 eV": 0.35, "−0.3 to 0 eV": 0.39, "0 to 0.3 eV": 0.5, "0 to 1.5 eV": 0.41}, "shares_at_the_fermi_level_percent": {"Sr 4d": 32, "Cu 3d": 7, "Zn 3d": 1, "the rest": 61}, "states_at_the_fermi_level_per_eV_per_atom_of_its_element": {"Sr 4d": 0.69, "Cu 3d": 0.076, "Zn 3d": 0.007}}, "ground_state": {"method": "r²SCAN", "program": "our DFT code", "energy_above_hull_meV_per_atom": 92, "magnetic_order": "none"}, "notes_on_the_results": {"notes": ["Within 1.5 eV of the Fermi level the density of states, per eV and atom and averaged over about 0.1 eV, is highest (0.53) at +0.20 eV. Within 1.5 eV of the Fermi level it is lowest (0.30) at the lower end of that range.", "The rest of the states lies in shells that aren't named, such as most elements' outer s, or in no orbital, as between the atoms. At the Fermi level it is so large that the named shells are a poor description. Most metals' empty p shells aren't projected on, so their neighbours' counts and shares take in part of that weight."]}, "run_times": {"this_property": ["Our DFT code, r²SCAN single point with density of states, 2 runs (11 atoms, 8×8×8 k-mesh, 15×15×15 k-mesh for the density of states): 86 s to 1.7 min each on 16 vCPUs (AMD EPYC).", "Of these, the runs added for the analysis of the shells (methods run: r²SCAN) used 23 vCPU-minutes.", "Of these, the runs added for the analysis of the Fermi level (methods run: r²SCAN) used 27 vCPU-minutes.", "A calculation may also rest on runs that weren't added for it."]}}